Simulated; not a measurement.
{"formula": "BaPdTeO6", "space_group": "P312", "property": "band gap under pressure", "method": {"name": "r²SCAN, from cells of slightly less and more volume with the shape and atoms relaxed, at 0 K", "program": "dft", "known_error": "In our tests of r²SCAN on nine mostly stiff crystals without moments, the gap's dE/d ln V was on average 1.0 eV from the measured one and its dE/dP 7 meV per GPa, though a soft crystal's error per GPa can be many times that."}, "notes": ["The slopes leave out spin–orbit coupling, which can change them.", "The remaining notes are on the crystal's structure and ground state.", "In our tests on compounds of Rh, Ir, Pd, Pt or Au with oxygen or a halogen, the gap in r²SCAN was typically 30 to 50% narrower than HSE06's, which may itself be too wide."], "values": {"gap_slope_with_pressure_meV_per_GPa": 24.4, "gap_slope_with_log_volume_eV": -2.33, "least_direct_gap_slope_with_log_volume_eV": -2.34, "hydrostatic_bulk_modulus_GPa": 95.7}, "structure": {"cell": {"a": 5.22, "c": 5.841}, "sites": [["Ba", "1a", 0, 0, 0], ["Pd", "1d", "1/3", "2/3", 0.5], ["Te", "1f", "2/3", "1/3", 0.5], ["O", "6l", 0.3798, 0.0095, 0.6873]], "relaxed_in": "r²SCAN", "starting_structure": "a calculated one from the Alexandria database"}, "ground_state": {"method": "r²SCAN", "program": "dft", "energy_above_hull_meV_per_atom": 0, "band_gap_eV": 2.01, "band_gap_with_spin_orbit_eV": 1.96, "magnetic_order": "none"}, "notes_on_the_results": {"notes": ["With 2% less and more volume (steps of 0.02 in ln V), and the shape and atoms relaxed, the pressure changes by +2.01 and −1.82 GPa, which is a bulk modulus of 95.7 GPa. Each 1% of volume changes a by 0.22% and c by 0.57%.", "The r²SCAN gap changes by +47 meV when squeezed and by −47 meV when stretched, so dE/d ln V is −2.33 eV and dE/dP is 24.4 meV per GPa.", "The gap stays direct, so the least direct gap has nearly the same slope."]}, "run_times": {"this_property": ["r²SCAN relaxation in a fixed cell, 5 runs (9 atoms, 7×7×7 k-mesh): from 7 s (2 steps) to 12 s (4 steps) on 16 vCPUs (AMD EPYC), summing to 46 s.", "r²SCAN single point with band energies, 3 runs (9 atoms, 81 k-points, bands at 41 k-points): 13 to 14 s each on 4 vCPUs (AMD EPYC), summing to 40 s.", "Together these used 15 vCPU-minutes."]}}